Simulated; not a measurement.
{"formula": "Y4RuAu", "space_group": "C2/c", "property": "Mössbauer parameters", "of": {"nucleus": "99Ru"}, "method": {"name": "r²SCAN", "program": "dft", "known_error": "In our tests its isomer shifts missed 11 measured ones by 0.06 mm/s on average, of a range of 1.9."}, "notes": ["The parameters are for atoms at rest. Velocities are for the γ ray of 89.4 keV. The coupling is eQVzz, for the excited level's tabulated quadrupole moment Q of +231 mb (Stone, IAEA, INDC(NDS)-0833, 2021).", "The isomer shift is against Ru metal, from the density at the nucleus by a straight line that is fitted to the measured shifts of 11 sites. Four of those are complex ions, which we calculated in salts of our own choice. We haven't compared this nucleus's calculated couplings with measured ones.", "Spin–orbit coupling is left out, which can move the gradients at and beside Au. In our tests it moved some heavy elements' by next to nothing, and Bi's in Bi₂Se₃ by over half."], "structure": {"cell": {"a": 8.384, "b": 12.258, "c": 6.303, "beta": 104.35}, "sites": [["Y", "8f", 0.101, 0.1712, 0.0328], ["Y", "8f", 0.1999, 0.4224, 0.4285], ["Ru", "4e", 0, 0.0022, 0.25], ["Au", "4e", 0, 0.6293, 0.25]], "relaxed_in": "r²SCAN", "starting_structure": "a calculated one from the Alexandria database"}, "values": {"sites": {"Ru": {"isomer_shift_mm_per_s": 0.19, "quadrupole_coupling_mm_per_s": 1.09, "Vzz_1e21_V_per_m2": 14.1, "asymmetry": 0.49, "Vzz_axis": "along b"}}}, "ground_state": {"method": "r²SCAN", "program": "dft", "energy_above_hull_meV_per_atom": 18, "magnetic_order": "none"}, "notes_on_the_results": {"notes": ["By Löwdin's projections, Ru's d orbitals hold 7.57 electrons, and dxy + dx²−y² − (dxz + dyz)/2 − dz² is −0.05, with z along the axis of Vzz. These counts move charge from anions to cations, so they compare only between sites with like neighbours, and to about 0.03 electron. A positive imbalance makes Vzz more positive, but uneven p orbitals, which aren't counted, often outweigh it."]}, "run_times": {"this_property": ["r²SCAN single point with electric field gradients, 2 runs (12 atoms): 16 s (288 k-points) and 28 s (640 k-points) on 16 vCPUs (AMD EPYC).", "r²SCAN single point (12 atoms, 288 k-points): 21 s on 16 vCPUs (AMD EPYC).", "Together these used 17 vCPU-minutes."]}}